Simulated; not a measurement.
{"formula": "CdTe", "space_group": "F-43m", "property": "a dopant's or impurity's charge states, levels and formation energy", "of": {"defect": "Y on Cd's site"}, "series": ["Guests on Cd's site in CdTe (F-43m)", "Y on Cd's site in different crystals"], "results": {"r²SCAN+rVV10": {"method": {"name": "r²SCAN+rVV10 supercell at one k-point, searched from several starting structures in PBEsol, corrected for its size, and set against HSE06's band edges, with the energies of the states that are stable or nearly so from a larger supercell of 128 atoms at four k-points", "program": "VASP 6.6.1 for the supercells and the alignment of the band edges, and our DFT code for the host's permittivities, gap in HSE06 and competing phases, with our own scripts for the search, the relaxations and the size correction", "known_error": "As it's run here, 16 levels of single donors were 0.12 eV from measured ones on average, or 39% of their mean depth. It gave no value for 4 more, which may be the harder ones. The tests of the method as it's run here weren't blind: the calculation, and our rules for which values count, were refined after results on those cases had been seen, though nothing was fitted to them. With earlier builds and no larger supercell, a blind test missed our pass mark on 20 donors, whose depths were 0.15 eV from measured ones on average (75% of the mean depth). Formation energies were checked only for 8 interstitial 3d metals in Si, and were 0.43 eV (16%) from measured ones on average, and mostly too low.", "formation_energies": "They are VASP's, all lowered by 0.03 eV, which is our DFT code's difference from it on single points at a charge of +1, each with its own elements. That is because VASP's PAW files here are lighter."}, "values": {"host_band_gap_in_HSE06_eV": 1.57, "stable_charges": [1, 0], "transition_levels": [{"charges": "+1/0", "rests_on": "a hydrogen-like model with r²SCAN's band mass", "above_valence_band_eV": 1.56, "below_conduction_band_eV": 0.01, "kind": "shallow donor"}], "formation_energy_with_fermi_level_at_valence_band_top_eV": {"+1": -0.01, "0": 1.55}, "formation_energy_with_fermi_level_in_mid_gap_eV": 0.78, "growth_for_these_energies": {"favours_the_defect": "most", "chemical_potentials_from_elements_at_0_K_eV": {"Y": -2.67, "Cd": 0.0}, "in_equilibrium_with": ["elemental Cd", "solid Y₂Te₃ from the Materials Project"]}}, "bader_charges": {"method": "Bader's partition of r²SCAN+rVV10's density in our DFT code, on VASP's structures and spins, in units of e. They are usually much smaller than formal charges.", "by_the_cell's_charge": {"+1": {"guest": 1.85, "atom_that_it_replaces": 0.61, "nearest_neighbours": [{"element": "Te", "count": 4, "mean_charge": -0.84, "in_the_perfect_crystal": -0.61}]}}}, "second_code": {"method": "Our DFT code repeated the stable states in r²SCAN+rVV10 as single points on VASP's structures and spins, with its own PAW files and its own energies of the elements. It then searched each for a lower electronic state, with the spin free and the atoms held. The structures, the band edges, any change in a larger supercell and any hydrogen-like estimate are taken from the first calculation, so those aren't checked.", "formation_energy_from_the_elements_in_mid_gap": {"VASP_eV": -1.86, "dft_eV": -1.89, "difference_as_percent": -1.4}, "search_by_charge": {"+1": "It found no state more than 0.05 eV lower."}}}, "HSE06": {"method": {"name": "HSE06 supercell at one k-point, with the atoms relaxed from where r²SCAN+rVV10 left them after a search in PBEsol, and corrected for its size, with r²SCAN+rVV10's changes of energy in a larger supercell of 128 atoms at four k-points", "program": "Our DFT code, after the semilocal runs in VASP 6.6.1, with our own scripts for the search, the relaxations and the size correction", "known_error": "As it's run here, 19 levels of single donors were 0.10 eV from measured ones on average, or 32% of their mean depth. It gave no value for 1 more, which may be the harder ones. The tests of the method as it's run here weren't blind: the calculation, and our rules for which values count, were refined after results on those cases had been seen, though nothing was fitted to them. With an earlier build of VASP, no larger supercell and the atoms held, a blind test missed our pass mark on 20 donors, whose depths were 0.13 eV from measured ones on average (59% of the mean depth)."}, "values": {"host_band_gap_eV": 1.57, "stable_charges": [1, 0], "transition_levels": [{"charges": "+1/0", "rests_on": "a hydrogen-like model with r²SCAN's band mass", "above_valence_band_eV": 1.56, "below_conduction_band_eV": 0.01, "kind": "shallow donor"}]}}, "DD-RSH-CAM": {"method": {"name": "DD-RSH-CAM supercell at one k-point, with the atoms relaxed from where r²SCAN+rVV10 left them after a search in PBEsol, and corrected for its size, with r²SCAN+rVV10's changes of energy in a larger supercell of 128 atoms at four k-points", "program": "Our DFT code, after the semilocal runs in VASP 6.6.1, with our own scripts for the search, the relaxations and the size correction", "known_error": "As it's run here, 20 levels of single donors were 0.15 eV from measured ones on average, or 50% of their mean depth, and mostly too deep. The tests of the method as it's run here weren't blind: the calculation, and our rules for which values count, were refined after results on those cases had been seen, though nothing was fitted to them. With an earlier build of VASP, no larger supercell and the atoms held, a blind test missed our pass mark on 17 donors, whose depths were 0.19 eV from measured ones on average (79% of the mean depth)."}, "values": {"host_band_gap_eV": 1.96, "stable_charges": [1, 0], "transition_levels": [{"charges": "+1/0", "rests_on": "a hydrogen-like model with r²SCAN's band mass", "above_valence_band_eV": 1.95, "below_conduction_band_eV": 0.01, "kind": "shallow donor"}]}}}, "agreement": "The functionals r²SCAN+rVV10, HSE06 and DD-RSH-CAM agree that this defect can turn positive (a donor level), and that it is stable at a charge of +1 and 0. A level counts here however deep it is, and needn't dope the crystal. The one level that can be compared is (+1/0): r²SCAN+rVV10, HSE06 and DD-RSH-CAM make it shallow by the same hydrogen-like model, and differ by under 1% of the gap. These results aren't independent: the hybrids start from r²SCAN+rVV10's structures and spins, or from each other's, and try no other charge, and r²SCAN+rVV10 takes HSE06's band edges.", "formation_energy_from_the_elements_in_mid_gap": {"about": "The guest comes from its element at 0 K, and any atom that it replaces returns to its own, so no compound limits their chemical potentials. The Fermi level is in the middle of HSE06's gap, and each method has its own lowest charge there. The elements have r²SCAN's structures and magnetic orders in each method, but for weak moments and moves worth under 0.05 eV, and any change that r²SCAN found in a larger supercell is added in each. Unless it's noted otherwise, the r²SCAN and rev-vdW-DF2 values are VASP's, shifted by our DFT code's difference from it on single points in r²SCAN. The HSE06 value comes from the same code and supercells as its levels, with no dispersion forces. The rev-vdW-DF2 value comes from single points in VASP on r²SCAN's structures and spins, at each charge within 0.5 eV of the lowest in r²SCAN. HSE06's and rev-vdW-DF2's formation energies haven't been checked against measurements. HSE06's value rests on elemental Y, and a hybrid is poorly suited to a metal with partly filled d bands.", "r²SCAN+rVV10": {"program": "VASP, shifted towards our DFT code", "charge": 1, "energy_eV": -1.89}, "HSE06": {"program": "our DFT code", "charge": 1, "energy_eV": -1.79, "by_charge_with_fermi_level_at_valence_band_top_eV": {"+1": -2.58}}, "rev-vdW-DF2": {"program": "VASP, shifted towards our DFT code", "charge": 1, "energy_eV": -1.59}, "agreement": {"on_the_sign": "they agree", "spread_eV": 0.3, "spread_as_percent_of_the_mean_size": 17}}, "explaining_quantities": {"about": "These are for the first supercell, and the charges that came out stable, except those whose energy is only an estimate. Each functional relaxes from the last one's structure, and stops once it's predicted to gain under 8 meV more (16 in r²SCAN, after its first step), so distances may be a few hundredths of an Å off its own minimum, or still the last one's. One k-point can split bonds that should be equal, by as much as 6% for a soft centre in a narrow gap, and so a splitting of that size doesn't show a real distortion. A guest's move off its site may be false too. Orbitals are Kohn–Sham ones at the supercell's one k-point, which misses the band edges, and count from that functional's own valence-band top with no correction for the cell's charge, so they aren't transition levels. The nearest atoms needn't all be bonded.", "host_band_edges_on_r²SCAN+rVV10's_structure_with_the_mean_potentials_aligned": {"r²SCAN+rVV10": {"valence_band_top_eV": 0.0, "conduction_band_bottom_eV": 1.17}, "HSE06": {"valence_band_top_eV": -0.25, "conduction_band_bottom_eV": 1.32}}, "host_static_permittivity_in_r²SCAN_principal_values": [10.4, 10.4, 10.4], "r²SCAN+rVV10": {"moments_and_shares": "within VASP's atomic spheres", "nearest_atoms_of_the_replaced_atom_Å": {"Te": [2.81, 2.82, 2.83, 2.83]}, "by_charge": {"+1": {"no_atom_moved_in_this_functional": true, "nearest_atoms_Å": {"Te": [2.93, 2.93, 2.94, 2.94]}, "guest_off_its_site_Å": 0.09, "largest_move_of_a_host_atom_Å": 0.15, "the_cell's_moment_μB": 0, "highest_filled_orbital": {"eV": -0.14, "percent_on_the_guest": 1}, "lowest_empty_orbital": {"eV": 2.08, "percent_on_the_guest": 8}}}}, "HSE06": {"moments_and_shares": "Hirshfeld's and Voronoi's, in our DFT code", "nearest_atoms_of_the_replaced_atom_Å": {"Te": [2.81, 2.82, 2.83, 2.83]}, "by_charge": {"+1": {"no_atom_moved_in_this_functional": true, "nearest_atoms_Å": {"Te": [2.93, 2.93, 2.94, 2.94]}, "guest_off_its_site_Å": 0.09, "largest_move_of_a_host_atom_Å": 0.15, "the_cell's_moment_μB": 0, "highest_filled_orbital": {"eV": -0.18, "percent_on_the_guest": 1}, "lowest_empty_orbital": {"eV": 2.52, "percent_on_the_guest": 5}}}}, "DD-RSH-CAM": {"moments_and_shares": "Hirshfeld's and Voronoi's, in our DFT code", "nearest_atoms_of_the_replaced_atom_Å": {"Te": [2.81, 2.82, 2.83, 2.83]}, "by_charge": {"+1": {"no_atom_moved_in_this_functional": true, "nearest_atoms_Å": {"Te": [2.93, 2.93, 2.94, 2.94]}, "guest_off_its_site_Å": 0.09, "largest_move_of_a_host_atom_Å": 0.15, "the_cell's_moment_μB": 0, "highest_filled_orbital": {"eV": -0.19, "percent_on_the_guest": 1}, "lowest_empty_orbital": {"eV": 2.91, "percent_on_the_guest": 6}}}}}, "structure": {"host": {"relaxed_in": "r²SCAN+rVV10", "relaxed_by": "our DFT code", "cell": {"a": 6.517}, "sites": [["Cd", "4a", 0, 0, 0], ["Te", "4c", 0.25, 0.25, 0.25]], "starting_structure": "a measured one from the Crystallography Open Database"}, "defect_in_r²SCAN+rVV10": {"supercell_vectors_Å": [[9.775, 0.0, -9.775], [0.0, 9.775, -9.775], [9.775, 9.775, 0.0]], "the_16_nearest_atoms_from_the_guest_by_charge_Å": {"+1": [["Te", -1.71, -1.63, 1.74], ["Te", 1.74, -1.63, -1.71], ["Te", 1.67, 1.75, 1.67], ["Te", -1.66, 1.77, -1.66], ["Cd", -3.3, -3.21, -0.02], ["Cd", -0.01, -3.22, -3.29], ["Cd", 3.32, -3.21, 0.06], ["Cd", 0.05, -3.21, 3.33], ["Cd", -3.28, 0.06, -3.28], ["Cd", 3.3, 0.07, 3.31], ["Cd", 3.33, 0.15, -3.29], ["Cd", -3.3, 0.14, 3.32], ["Cd", 0.05, 3.39, -3.28], ["Cd", -3.29, 3.39, 0.05], ["Cd", -0.03, 3.38, 3.3], ["Cd", 3.3, 3.39, -0.02]]}}}, "notes": {"on all the methods": ["Charges from +1 to −1 were calculated, in a supercell of 54 atoms whose images lie 13.8 Å apart. There, at one mean-value k-point, away from Γ, VASP relaxed 21 defect structures with PBEsol, and then, with r²SCAN+rVV10, the best at each charge that the defect held. A relaxation stops, often at its first step in the second functional, once it is predicted to gain under 4 meV more in the first or 8 meV in the second (16 after its first step), and that gain is counted. One that runs out of steps may have up to 50 meV left. The size correction (after Kumagai and Oba) uses a static permittivity of 10.4. Of the structures in PBEsol, 4 began from random distortions, at a charge of +1. Where PBEsol left other forms near the best there, the lowest few were relaxed in r²SCAN+rVV10 too. Last, four in PBEsol began from the best structure of a nearby charge. That stage found no clearly lower state that is counted.", "At a charge of +1, it has 4 Te at 2.93 Å, where Cd had 4 Te at 2.82 Å.", "Only the nearest neighbours are listed, so longer bonds may be left out.", "Every value leaves out spin–orbit coupling, which in r²SCAN+rVV10 narrows the host's gap by 0.26 eV (22%).", "The host was relaxed with its symmetry kept. On a coarser k-mesh that both codes took, VASP's gap with the supercell's PAW files differs from our DFT code's in HSE06 by −0.092 eV (−5.8%), and in DD-RSH-CAM by −0.060 eV (−3.1%). The conduction-band bottom is set by our DFT code's gap, so depths below it from VASP's cells would change by as much against VASP's own.", "DD-RSH-CAM's share of exact exchange comes from the electronic permittivity in r²SCAN, and wasn't made self-consistent. Fitted to the screening in the random-phase approximation on r²SCAN's bands, its inverse range is 1.14 Å⁻¹.", "The search can still miss a lower structure. In 91 settled defects of a random sample, twelve further random starting structures at each charge that they held lowered the least energy at some Fermi level by over 0.1 eV in 11, in r²SCAN's first supercell. The median of those falls was 0.4 eV (17% of the gap), and the largest 1.9 eV. Counting unstable charges too, 27 of 424 states fell by over 0.1 eV. This record's values include no such further random structures.", "To scale any error here, 0.1 eV is 6.3% of this crystal's gap in HSE06. The tests and other runs of ours that the methods' notes cite mostly used earlier builds of the programs."], "on r²SCAN+rVV10": ["Aligned by the mean electrostatic potential, HSE06's valence-band top lies 0.25 eV below r²SCAN+rVV10's, and its conduction-band bottom 0.15 eV above r²SCAN+rVV10's, whose gap is 1.17 eV with the supercell's settings. Unless it is said below, a deep level stays put while those edges move, so its depth changes by that edge's shift.", "With r²SCAN+rVV10, VASP also relaxed the states that are stable or nearly so in a larger supercell, of 128 atoms whose images lie 18.4 Å apart, and corrected them likewise. That changed their energies by +0.01 eV at +1. In that cell they and the perfect crystal were last relaxed with four k-points in place of one, which by itself changed their energies by up to 0.01 eV. The results include those changes, while the structures are the first cell's. Any other charge takes the change of the nearest one that was repeated. Counting from the valence-band top, the first cell alone gave (+1/0) shallow, about 0.013 eV from the conduction-band bottom by a hydrogen-like model.", "The level (+1/0) is shallow: no deeper state of its electron was found by a search that began in PBEsol, and a hydrogen-like model with a calculated band mass of 0.11 free-electron masses binds it by roughly 0.013 eV.", "With the Fermi level at the valence-band top, the formation energy is 4.07 eV at a charge of −1. By these runs that charge is never stable, and in a larger cell the defect may not keep it.", "With the Fermi level less than 0.01 eV above the valence-band top its energy is below zero, so it would form until it had pushed the Fermi level back.", "The chemical potentials rest on energies at 0 K in r²SCAN+rVV10, by our DFT code, of the elements, the host and any competing phases, each relaxed within its symmetry and searched for lower magnetic states in small cells. Those phases were picked from lists of known and predicted crystals by earlier calculations and learned potentials' estimates, so one may have been missed. Unmeasured cells that seem to be only the host with a little of the guest weren't counted."], "on HSE06": ["Our DFT code then relaxed the perfect cell and four of the defect's structures in HSE06, on the same lattice but without dispersion forces. The perfect cell's atoms hardly moved. The valence-band top is the perfect cell's highest level, moved by HSE06's step from its k-point to the true top, and the gap of 1.6 eV is HSE06's by our DFT code.", "At each structure's end our DFT code searched for a lower electronic state, with the net spin free. The atoms were held in that search, so it can miss a state that is lower only once they have moved. For the states that count it found none more than 0.03 eV lower.", "With r²SCAN+rVV10, VASP also relaxed the states that are stable or nearly so in a larger supercell, of 128 atoms whose images lie 18.4 Å apart, and corrected them likewise. That changed their energies by +0.01 eV at +1. In that cell they and the perfect crystal were last relaxed with four k-points in place of one, which by itself changed their energies by up to 0.01 eV. HSE06 wasn't run in that cell, and its energies at those charges are given the same changes. Any other charge takes the change of the nearest one that was repeated.", "As the Fermi level rises through the gap, the defect's charge goes from +1 to 0. (+1/0) is shallow: no deeper state of its electron was found, and a hydrogen-like model with a calculated band mass of 0.11 free-electron masses binds it by roughly 0.013 eV. No negative state was found to be stable in the gap.", "Counting from the valence-band top, the study from r²SCAN+rVV10's energies, in the same gap, has (+1/0) shallow, about 0.013 eV from the conduction-band bottom by a hydrogen-like model.", "The defect's own relaxation in HSE06 gained 0.00 eV at +1, 0.01 eV at 0 and 0.01 eV at −1.", "These further numbers aren't settled. Another state at a charge of 0 isn't counted, since some of the charge is in a band. If it is counted, then by HSE06's own states, at +1, 0 and −1, (+1/0) lies 0.76 eV inside the conduction band. The energy of so spread an electron depends on the cell. At its one k-point, the perfect crystal's lowest empty level lies 0.98 eV above the conduction-band bottom, and the electron gains up to 0.07 eV by exchange with itself.", "A shallow level's depth isn't the hybrid's own, since the model takes the mass and permittivity that the study in r²SCAN used."], "on DD-RSH-CAM": ["Our DFT code then relaxed the perfect cell and four of the defect's structures in DD-RSH-CAM, on the same lattice but without dispersion forces. The perfect cell's atoms hardly moved. The valence-band top is the perfect cell's highest level, moved by DD-RSH-CAM's step from its k-point to the true top, and the gap of 2.0 eV is DD-RSH-CAM's by our DFT code. DD-RSH-CAM's share of exact exchange falls from 100% at short range to 13% at long range, which is the inverse of the crystal's electronic permittivity, and is half way between at 0.4 Å.", "At each structure's end our DFT code searched for a lower electronic state, with the net spin free. The atoms were held in that search, so it can miss a state that is lower only once they have moved. For the states that count it found none more than 0.03 eV lower.", "With r²SCAN+rVV10, VASP also relaxed the states that are stable or nearly so in a larger supercell, of 128 atoms whose images lie 18.4 Å apart, and corrected them likewise. That changed their energies by +0.01 eV at +1. In that cell they and the perfect crystal were last relaxed with four k-points in place of one, which by itself changed their energies by up to 0.01 eV. DD-RSH-CAM wasn't run in that cell, and its energies at those charges are given the same changes. Any other charge takes the change of the nearest one that was repeated.", "As the Fermi level rises through the gap, the defect's charge goes from +1 to 0. (+1/0) is shallow: no deeper state of its electron was found, and a hydrogen-like model with a calculated band mass of 0.11 free-electron masses binds it by roughly 0.013 eV. No negative state was found to be stable in the gap (though the crossing (+1/−1) lies only 0.41 eV inside the conduction band).", "Counting from the valence-band top, the study from r²SCAN+rVV10's energies, in HSE06's gap of 1.6 eV, has (+1/0) shallow, about 0.013 eV from the conduction-band bottom by a hydrogen-like model.", "The defect's own relaxation in DD-RSH-CAM gained 0.00 eV at +1, 0.01 eV at 0 and 0.02 eV at −1.", "A shallow level's depth isn't the hybrid's own, since the model takes the mass and permittivity that the study in r²SCAN used."]}, "run_times": ["HSE06 single point, with a search for lower states, in our DFT code (54 atoms): 1,109 s on 8 vCPUs (Intel Xeon).", "HSE06 relaxation, with a search for lower states, in our DFT code, 5 runs (54 atoms): 184 to 868 s each on 8 vCPUs (Intel Xeon).", "HSE06 band edges of the host in our DFT code (2 atoms): 4 s on 16 vCPUs (AMD EPYC).", "DD-RSH-CAM single point, with a search for lower states, in our DFT code (54 atoms): 367 s on 8 vCPUs (AMD EPYC).", "DD-RSH-CAM relaxation, with a search for lower states, in our DFT code, 5 runs (54 atoms): 197 to 1,315 s each on 8 vCPUs (AMD EPYC, Intel Xeon).", "DD-RSH-CAM band edges of the host in our DFT code (2 atoms): 7 s on 16 vCPUs (AMD EPYC).", "HSE06 single point of a reference in our DFT code, 2 runs (2 atoms): 17 to 20 s each on 8 vCPUs (AMD EPYC).", "r²SCAN+rVV10 single point, with a search for lower states, in our DFT code, 2 runs (54 atoms): 62 to 98 s each on 8 vCPUs (AMD EPYC, Intel Xeon).", "r²SCAN+rVV10 single point of a reference in our DFT code, 2 runs (2 atoms): 4 to 9 s each on 8 vCPUs (AMD EPYC)."]}